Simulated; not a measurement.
{"material": "amorphous Zr₆₁Si₂₉Y₁₀ oxide", "family": "amorphous high-κ oxides", "design": {"base": "Zr", "second": "Y", "second_percent": 10, "third": "Si", "third_percent": 29, "fourth": null, "fourth_percent": 0, "nitrogen": 0}, "nominal_atomic_percent": {"O": 66.1, "Si": 9.83, "Y": 3.39, "Zr": 20.68}, "method": "One cell of this glass, which learned potentials quenched from the melt and DFT then relaxed. One cell's values scatter about the glass's. Springs kept the hot anions from pairing. So fast a quench leaves more disorder than a real glass has, and the composition may really crystallise or unmix. VASP then calculated the cells in r²SCAN+rVV10 at one k-point, without spin. A cell counts as relaxed if no force is over 0.15 eV/Å. A learned potential proposes how the ions follow a strain or a field, and directions in which it slides are pinned. That can leave one cell's modulus a fifth too high. The moduli are Voigt's averages, an upper bound. Neighbours are counted within 1.32 times the cation's usual distance to its three nearest anions, and their means are over the cations. The mean bond length averages each kind of bond's median. The formation energy is from the elements' crystals and molecules, whose runs had their own cutoff and k-meshes, with no correction. The electrons' responses are plain r²SCAN's. The spectrum is of independent electrons on a finer mesh, with the empty bands raised by HSE06's shift. Tauc's line is fitted where α is 30,000 to 200,000 per cm, and no gap is given where it ends well below the cells' lowest transitions. The index is at 633 nm, from ε∞ in a finite field, with that spectrum's dispersion.", "check_against_measurements": {"summary": "Against measurements on dense films and bulk glasses of oxides and oxynitrides, this method's mean error, and its root-mean-square error in a change, were: density 1% low and 5% (45 cases); Young's modulus 18% low and 21% (29 cases); index 1% high and 3% (34 cases); dielectric constant κ 3% low and 37% (76 cases); Tauc gap 13% low and 23% (31 cases, and 1 with no value). Over amorphous materials of all sorts, they were 1% high and 2% for 50 bond lengths, and 1% high and 13% for 53 coordination numbers. No formation energy or thermal conductivity was compared.", "properties": {"density": {"bar": "met", "least_change_taken_as_resolved": "12%"}, "Young's modulus": {"bar": "missed, with an error in a change of 21% (23% among films), against a bar of 11% and 64% for predicting no change", "least_change_taken_as_resolved": "26%"}, "refractive index": {"bar": "missed, with an error in a change of 4.1% among films, against a bar of 3.5% and 19% for predicting no change", "least_change_taken_as_resolved": "7%"}, "dielectric constant κ": {"bar": "missed, with an error in a change of 37% (45% among films), against a bar of 15% and 90% for predicting no change", "least_change_taken_as_resolved": "57%"}, "Tauc gap": {"bar": "missed, with an error in a change of 23%, against a bar of 9% and 39% for predicting no change", "least_change_taken_as_resolved": "26%"}, "mean bond length": {"bar": "missed, with an error in a change of 2.7% among films, against a bar of 2% and 22% for predicting no change", "least_change_taken_as_resolved": "4%"}, "mean coordination number": {"bar": "missed, with an error in a change of 13% (15% among films), against a bar of 10% and 69% for predicting no change", "least_change_taken_as_resolved": "17%"}}}, "known_limit": "In the comparison with measurements, five of nine films with much La or Zr had a calculated κ of 1.6 to 1.8 times the measured one, though two of LaLuO₃ had a third too little. So a rise in κ that comes from adding either may not be real.", "atoms_in_the_cell": {"O": 68, "Si": 10, "Y": 4, "Zr": 21}, "density_g_per_cm3": 4.703, "youngs_modulus_gpa": 107.534, "mean_coordination": 5.857, "mean_bond_length_angstrom": 2.064, "formation_energy_ev_per_atom": -3.466, "bulk_modulus_gpa": 91.329, "shear_modulus_gpa": 41.24, "failures": [], "structure_from_the_learned_potential": {"cubic_cell_side_angstrom": 10.899, "positions_angstrom": {"O": [[7.598, 3.889, 9.393], [4.584, 3.982, 2.753], [8.923, 10.678, 1.868], [7.511, 8.959, 4.256], [1.749, 2.647, 2.984], [4.392, 0.027, 6.459], [9.956, 8.539, 3.304], [0.376, 7.382, 5.702], [0.539, 0.934, 7.385], [0.416, 0.759, 9.965], [9.416, 0.963, 4.236], [7.202, 2.683, 3.67], [5.198, 8.517, 3.032], [5.219, 9.338, 8.551], [8.462, 1.349, 6.521], [1.18, 1.267, 4.947], [9.233, 5.981, 4.949], [10.138, 2.033, 1.818], [6.464, 4.859, 1.186], [10.286, 7.478, 10.588], [4.402, 3.875, 5.374], [8.125, 5.917, 10.692], [4.401, 7.951, 5.947], [1.32, 3.334, 6.775], [2.272, 5.531, 6.081], [9.882, 3.309, 7.642], [1.961, 9.462, 6.714], [8.758, 4.862, 2.379], [2.554, 9.437, 9.368], [7.497, 3.841, 6.286], [3.153, 0.255, 4.064], [5.932, 9.637, 0.755], [0.956, 6.971, 1.865], [8.43, 1.136, 8.955], [1.996, 7.304, 7.981], [9.142, 9.987, 10.205], [3.242, 9.13, 1.127], [0.65, 5.106, 8.733], [2.399, 2.328, 10.416], [4.75, 6.883, 10.834], [6.293, 10.887, 3.042], [6.417, 6.312, 8.451], [3.031, 1.963, 7.856], [4.775, 3.467, 10.896], [8.102, 8.4, 8.462], [1.897, 6.634, 10.472], [6.237, 5.508, 4.253], [5.301, 3.583, 8.29], [2.276, 4.772, 1.578], [4.747, 1.615, 1.878], [0.507, 0.058, 2.947], [9.068, 6.043, 7.871], [0.582, 9.518, 0.531], [6.894, 10.226, 6.784], [9.525, 9.689, 6.224], [4.101, 0.264, 10.355], [2.488, 0.714, 1.774], [10.138, 2.954, 10.132], [3.868, 6.207, 3.983], [3.306, 5.115, 8.744], [2.28, 8.313, 3.69], [10.66, 5.103, 0.428], [0.084, 9.112, 8.691], [7.489, 1.915, 0.587], [7.587, 7.252, 1.971], [10.177, 3.636, 4.665], [5.848, 1.076, 8.33], [7.422, 7.344, 6.187]], "Si": [[0.488, 6.515, 0.402], [9.897, 0.73, 2.742], [7.708, 7.0, 7.764], [1.62, 8.88, 8.191], [1.85, 1.05, 3.392], [10.434, 9.057, 10.251], [1.992, 5.991, 8.979], [7.818, 5.768, 1.388], [4.728, 4.813, 4.112], [5.509, 10.55, 7.552]], "Y": [[7.417, 0.336, 4.854], [10.849, 5.229, 6.397], [0.024, 4.026, 2.406], [3.381, 6.825, 1.851]], "Zr": [[5.843, 7.59, 4.734], [8.697, 10.211, 7.914], [2.474, 7.44, 5.525], [10.323, 2.007, 5.946], [7.308, 9.224, 2.189], [0.779, 8.88, 2.567], [9.426, 4.809, 9.538], [7.354, 2.637, 7.849], [2.443, 0.524, 6.349], [9.188, 1.193, 10.8], [8.071, 4.388, 4.521], [3.157, 3.031, 1.432], [2.102, 0.077, 10.795], [6.344, 2.82, 1.88], [5.884, 5.114, 9.933], [4.605, 8.887, 10.364], [0.717, 2.465, 8.765], [4.421, 10.513, 2.369], [3.269, 3.987, 6.983], [9.342, 7.998, 5.139], [4.372, 2.08, 9.453]]}}, "structure_relaxed_by_dft": {"cubic_cell_side_angstrom": 10.873, "positions_angstrom": {"O": [[7.564, 3.92, 9.399], [4.559, 4.078, 2.674], [8.933, 10.672, 1.826], [7.476, 9.003, 4.261], [1.743, 2.639, 2.965], [4.483, 0.039, 6.311], [9.841, 8.515, 3.226], [0.4, 7.366, 5.613], [0.529, 0.913, 7.38], [0.392, 0.725, 9.982], [9.319, 0.95, 4.241], [7.143, 2.68, 3.662], [5.147, 8.541, 3.046], [5.171, 9.319, 8.477], [8.43, 1.308, 6.528], [1.171, 1.286, 4.945], [9.214, 5.964, 4.947], [10.081, 2.072, 1.85], [6.446, 4.826, 1.106], [10.287, 7.448, 10.56], [4.359, 3.823, 5.311], [8.173, 5.979, 10.706], [4.408, 7.965, 5.936], [1.334, 3.33, 6.824], [2.296, 5.52, 6.11], [9.839, 3.29, 7.618], [1.987, 9.44, 6.679], [8.694, 4.831, 2.386], [2.572, 9.456, 9.32], [7.454, 3.8, 6.267], [3.134, 0.262, 4.078], [6.001, 9.528, 0.714], [0.943, 6.955, 1.897], [8.432, 1.129, 8.942], [2.009, 7.293, 7.965], [9.116, 9.949, 10.201], [3.27, 9.084, 1.07], [0.649, 5.119, 8.736], [2.395, 2.286, 10.347], [4.733, 6.828, 10.794], [6.311, 0.003, 2.935], [6.381, 6.312, 8.423], [3.089, 1.891, 7.782], [4.758, 3.391, 0.004], [8.096, 8.39, 8.448], [1.914, 6.631, 10.471], [6.192, 5.508, 4.262], [5.278, 3.562, 8.274], [2.247, 4.773, 1.579], [4.671, 1.655, 1.999], [0.473, 0.068, 2.972], [9.036, 6.02, 7.855], [0.601, 9.473, 0.549], [6.926, 10.154, 6.735], [9.606, 9.632, 6.221], [4.148, 0.252, 10.428], [2.455, 0.657, 1.787], [10.106, 2.946, 10.116], [3.796, 6.203, 4.002], [3.327, 5.105, 8.755], [2.298, 8.355, 3.66], [10.64, 5.076, 0.462], [0.101, 9.085, 8.675], [7.422, 1.882, 0.565], [7.476, 7.194, 2.069], [10.148, 3.618, 4.673], [5.853, 1.049, 8.27], [7.413, 7.329, 6.166]], "Si": [[0.502, 6.485, 0.428], [9.846, 0.756, 2.757], [7.686, 6.993, 7.75], [1.635, 8.871, 8.159], [1.833, 1.047, 3.388], [10.416, 9.03, 10.237], [2.004, 5.986, 8.973], [7.769, 5.759, 1.392], [4.685, 4.819, 4.087], [5.534, 10.5, 7.469]], "Y": [[7.259, 0.457, 4.833], [10.832, 5.212, 6.398], [0.025, 4.049, 2.454], [3.379, 6.82, 1.841]], "Zr": [[5.852, 7.609, 4.72], [8.728, 10.19, 7.878], [2.493, 7.428, 5.486], [10.282, 1.973, 5.952], [7.367, 9.21, 2.184], [0.742, 8.864, 2.584], [9.396, 4.823, 9.55], [7.367, 2.637, 7.861], [2.5, 0.508, 6.275], [9.155, 1.181, 10.796], [8.037, 4.388, 4.514], [3.129, 3.04, 1.401], [2.103, 0.05, 10.774], [6.296, 2.815, 1.855], [5.777, 5.098, 9.871], [4.646, 8.845, 10.316], [0.697, 2.43, 8.769], [4.417, 10.464, 2.336], [3.287, 3.964, 6.97], [9.308, 7.996, 5.11], [4.381, 2.013, 9.417]]}}, "run_times": ["melt and quench on the learned potential PET-MAD-S 1.6 (with VASP's single points, to correct its pressure), 6 runs (98 to 103 atoms): 6,586 to 7,654 s each on 4 vCPUs (AMD EPYC).", "r²SCAN+rVV10 relaxation in VASP, 6 runs (98 to 103 atoms): 299 to 1,229 s each on 16 vCPUs (AMD EPYC).", "r²SCAN response to a field in VASP, 4 runs (98 to 103 atoms): 1,284 to 2,010 s each on 16 vCPUs (AMD EPYC).", "r²SCAN+rVV10 force constants in VASP, 4 runs (98 to 103 atoms): 430 to 683 s each on 16 vCPUs (AMD EPYC, Intel Xeon).", "r²SCAN+rVV10 elastic constants in VASP, 6 runs (98 to 103 atoms): 656 to 1,154 s each on 16 vCPUs (AMD EPYC).", "HSE06 levels in VASP, 4 runs (98 to 103 atoms): 203 to 332 s each on 16 vCPUs (AMD EPYC, Intel Xeon).", "r²SCAN optical spectrum in VASP, 4 runs (98 to 103 atoms): 575 to 1,023 s each on 16 vCPUs (AMD EPYC)."]}